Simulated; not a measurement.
{"step": "CH3N(CH3)CHC(CH3)(O)O* → CH3N(CH)CH3* + CH3C(O)O*", "face": "Cu(111)", "about": "Part of a network of reactions for the thermal atomic layer deposition of Cu on itself. The slab was cut from the crystal at rev-vdW-DF2's lattice (a = 3.608 Å), and is 6.2 Å thick, with its lowest 50% of atoms held. In rev-vdW-DF2's tests of this slab with Cl, CO and an adatom, a finer k-mesh than the energies' moved an energy of adsorption by up to 0.02 eV (1.4%), a wider cell (where the site was the same) by 0.03 eV (2.2%), and more held layers by 0.04 eV (3.0%), where the percentages are of those energies' mean size.", "method": "Plane-wave PAW DFT in our DFT code. rev-vdW-DF2 made the structures and vibrations, from starts that learned potentials proposed, and r²SCAN+rVV10, optB88-vdW and RPBE are single points on those structures. optB88-vdW is close kin to rev-vdW-DF2, so their agreement shows little, and RPBE has no dispersion, so it binds large fragments too weakly. A star marks what is adsorbed. Each fragment is alone in its cell on a clean face, where a film that grows is crowded and rough. Energies are electronic, with no zero-point energy unless they say so. The slab is Cu64, with its lowest 32 atoms held, in a cell of 0.90 nm² by 25 Å, with a dipole correction. Its k-mesh is 2×2 shifted for structures and 4×4 shifted for energies, which are extrapolated from a Gaussian smearing of 0.2 eV. Each energy had a search for lower electronic states. rev-vdW-DF2's also tested for a magnet, and the other methods have spin only where it found one. Wavenumbers are with the slab held still, so by the reduced mass the stretch of a bond to one of its atoms is too low, by up to about half where that atom is much the lighter. Reactants and products are each at their lowest found, and apart, from runs that aren't among those timed here. Atoms count as bonded within 1.22 times the sum of their covalent radii plus 0.1 Å, and hollows of different stacking aren't told apart.", "search": "The learned potential PET-MAD began 18 scans and 40 guesses with the bonds half made, and refined the lowest, which it also tried at 24 other places. Another learned potential climbed from 32 copies of the lowest tops. DFT tried 4 of the lowest paths, and a lower one may exist. Moves between sites and conformers are taken to be faster than the step. One calculator jumped between all these structures, which is the likely cause of any warning on its trajectory's energy.", "known_errors": ["Against 15 barriers of small molecules on Ru, Rh, Ir and NiAl, derived from measurements (three are those of functionals that match molecular beams, one of them RPBE), the mean absolute error was 0.41 eV (46% of the mean size) in rev-vdW-DF2, 0.50 (55%) in r²SCAN+rVV10, 0.35 (39%) in optB88-vdW and 0.16 (18%) in RPBE. On average rev-vdW-DF2 put the 7 from the gas 0.56 eV (77%) too low, the 5 splittings on the surface 0.29 eV (31%) too low and the 3 recombinations 0.28 eV (22%) too high. In rev-vdW-DF2, 29 differences between them of over 0.2 eV (0.87 on average) were 58% off, and 86% had the right sign. So rev-vdW-DF2 missed our pass mark (0.2 eV and 25%, with differences under 50% off and 85% right in sign). RPBE met it. Trends between faces are barely tested. No measured case had a halogen, a precursor or a large ligand, or was on Mo or a silicide.", "A random 162 steps were searched again on PET-MAD alone, about three times as hard and from another seed. In rev-vdW-DF2 its top was over 0.1 eV lower (about 14% of a typical barrier) in 24, and that much higher in 11. Only 10 of the lower ones were converged saddles that lead to the products, and those were at most 0.5 eV lower.", "As a test of the program alone, VASP made r²SCAN+rVV10 single points on the same structures for 1099 steps of smaller fragments without spin. Its barriers differed from our DFT code's by a mean 0.004 eV (0.6% of their mean size), and by at most 0.03."], "outcome": "The top is a saddle that was converged on DFT's forces, with a negative curvature along its mode. DFT relaxations from its two sides gave the structures before and after it. Those could stop at 0.05 eV/Å, so either may be a shelf and no true minimum.", "top_above_the_reactants_eV": {"rev-vdW-DF2": 0.53, "r²SCAN+rVV10": 0.61, "optB88-vdW": 0.51, "RPBE": 0.41, "range": "0.20 eV, 39% of their mean size (0.10 eV without RPBE)"}, "reaction_energy_eV": {"rev-vdW-DF2": -0.52, "r²SCAN+rVV10": -0.55, "optB88-vdW": -0.5, "RPBE": -0.99, "range": "0.49 eV, 77% of their mean size (0.05 eV without RPBE)", "signs": "agree"}, "rates": {"about": "By transition-state theory, at kT/h over the highest in free energy of the top and the two sides, with no tunnelling, diffusion or count of equivalent paths. Where two fragments meet, a constant is per site, and is to be multiplied by both coverages. The adsorbate's atoms vibrate harmonically on a rigid slab, with imaginary modes and those under 50 cm⁻¹ raised to that, which understates the entropy of what is loosely bound.", "°C": [200, 300, 400], "forward": {"rev-vdW-DF2_zero_point_change_to_the_top_eV": -0.06, "rev-vdW-DF2_prefactor_over_the_top_at_300_°C_per_s": "8.8e+12", "log10_rate_constant_per_s": {"rev-vdW-DF2": [7.9, 8.8, 9.5], "r²SCAN+rVV10": [7.0, 8.1, 8.9], "optB88-vdW": [8.1, 9.0, 9.6], "RPBE": [9.2, 9.9, 10.4], "range": [2.2, 1.8, 1.5], "range_without_RPBE": [1.1, 0.9, 0.7]}}, "backward": {"rev-vdW-DF2_zero_point_change_to_the_top_eV": 0.0, "rev-vdW-DF2_prefactor_over_the_top_at_300_°C_per_s": "4.5e+10", "log10_rate_constant_per_s": {"rev-vdW-DF2": [-0.4, 1.4, 2.8], "r²SCAN+rVV10": [-1.6, 0.5, 2.0], "optB88-vdW": [0.0, 1.8, 3.1], "RPBE": [-4.1, -1.6, 0.2], "range": [4.1, 3.4, 2.9], "range_without_RPBE": [1.6, 1.3, 1.1]}}}, "in_rev-vdW-DF2": {"apart": {"CH3N(CH3)CHC(CH3)(O)O*": "O to 2 Cu (×2)", "CH3C(O)O*": "O to 1 Cu (×2)", "CH3N(CH)CH3*": "C to 2 Cu"}, "along_the_path": {"before": {"eV_against_the_top_on_the_structures_mesh": -0.46, "parting_C10–C12_Å": 1.53, "bonded": "O to 2 Cu (×2)"}, "top": {"eV_against_the_top_on_the_structures_mesh": 0.0, "parting_C10–C12_Å": 1.86, "bonded": "C to 1 Cu; O to 1 Cu (×2)"}, "after": {"eV_against_the_top_on_the_structures_mesh": -1.09, "parting_C10–C12_Å": 3.16, "bonded": "C to 1 Cu; O to 1 Cu (×2)"}}, "at_the_top": {"bonds_to_the_slab_Å": {"C10–Cu(s)": [2.13], "O17–Cu(s)": [1.92], "O18–Cu(s)": [1.91]}, "own_bonds_Å": {"C1–N5": 1.46, "N5–C6": 1.45, "N5–C10": 1.34, "C10–C12": 1.86, "C12–C13": 1.54, "C12–O17": 1.34, "C12–O18": 1.34}, "bader_charge_e": -0.76, "bader_charges_e": {"C1": 0.33, "N5": -1.1, "C6": 0.31, "C10": 0.35, "C12": 1.28, "C13": 0.04, "O17": -1.11, "O18": -1.09}, "work_function_eV": {"clean": 5.02, "with_it": 4.02}, "d_band_centre_of_the_bonded_atoms_when_clean_eV": -2.44, "largest_move_of_a_slab_atom_Å": 0.17, "wavenumbers_cm-1": "374i 37 53 74 98 130 146 167 181 200 229 244 260 319 339 377 437 514 533 607 639 820 851 911 969 985 1022 1067 1097 1117 1136 1144 1172 1317 1325 1357 1380 1407 1417 1420 1427 1429 1436 1476 2821 2885 2940 2952 2965 2974 3024 3026 3045 3049", "structure_Å": "C1 0.00 0.00 3.68; H2 -0.75 0.58 3.10; H3 0.03 0.40 4.70; H4 -0.31 -1.05 3.70; N5 1.31 0.12 3.05; C6 1.90 1.45 3.10; H7 1.31 2.14 2.45; H8 1.88 1.83 4.13; H9 2.93 1.40 2.73; C10 1.81 -0.82 2.23; H11 1.23 -1.76 2.35; C12 3.58 -1.32 2.47; C13 3.68 -1.39 4.00; H14 4.67 -1.80 4.24; H15 2.91 -2.06 4.42; H16 3.59 -0.39 4.45; O17 4.39 -0.38 1.97; O18 3.56 -2.55 1.94; Cu(s) 2.03 -0.43 0.15; Cu(s) 4.68 -0.41 0.07; Cu(s) 3.39 -2.72 0.05"}}, "run_times": ["a search for a fragment's poses with the learned potential PET-MAD (82 atoms): 1,301 s on 16 vCPUs (Intel Xeon).", "a search for a step's saddles with the learned potential PET-MAD (82 atoms): 932 s on 16 vCPUs (Intel Xeon).", "rev-vdW-DF2 search for a saddle and its ends in our DFT code, with the learned potential PET-MAD choosing the steps, 2 runs (82 atoms): 555 to 858 s each on 16 vCPUs (AMD EPYC).", "rev-vdW-DF2 relaxation of a slab in our DFT code (64 atoms): 33 s on 16 vCPUs (AMD EPYC).", "rev-vdW-DF2 single point on a slab in our DFT code, with a search for lower electronic states, 3 runs (64 to 82 atoms): 22 to 847 s each on 16 vCPUs (AMD EPYC, Intel Xeon).", "r²SCAN+rVV10 single point on a slab in our DFT code, with a search for lower electronic states, 2 runs (64 to 82 atoms): 210 to 256 s each on 16 vCPUs (AMD EPYC).", "optB88-vdW single point on a slab in our DFT code, with a search for lower electronic states, 2 runs (64 to 82 atoms): 73 to 101 s each on 16 vCPUs (AMD EPYC, Intel Xeon).", "RPBE single point on a slab in our DFT code, with a search for lower electronic states, 2 runs (64 to 82 atoms): 50 to 124 s each on 16 vCPUs (AMD EPYC, Intel Xeon).", "searches for saddles and their ends with a learned potential, and not DFT (82 atoms): 19 s on one shared H100.", "rev-vdW-DF2 force constants of an adsorbate by finite differences in our DFT code, 3 runs (82 atoms): 571 to 1,044 s each on 16 vCPUs (AMD EPYC, Intel Xeon)."]}